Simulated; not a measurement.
{"formula": "Na3LiSn2O6", "space_group": "C2/m", "property": "effective masses", "method": {"name": "r²SCAN without spin–orbit coupling or phonons, as the bare bands' conductivity masses, averaged over each edge's carriers at 300 K", "program": "The DFT code and BoltzTraP2 26.3.1", "known_error": "We have no test on bands as narrow as its holes', whose masses depend strongly on the functional, and whose real carriers often hop as small polarons, while in our tests the electrons' masses of 12 semiconductors were 8% off HSE06's."}, "notes": ["A carrier's mass is the harmonic mean over directions.", "The distance to the next band is the least at one k-point, among the states within 0.1 eV of the edge.", "Coordinates of k are in the reciprocal axes of the conventional cell.", "The remaining notes are on the crystal's structure and ground state.", "The gap in r²SCAN is typically 20 to 30% too narrow, by our tests."], "caution": "The crystal's structure or ground state is in some doubt; see the notes after the results.", "structure": {"cell": {"a": 5.499, "b": 9.56, "c": 5.522, "beta": 107.14}, "sites": [["Na", "2a", 0, 0, 0], ["Na", "4h", 0, 0.1571, 0.5], ["Li", "2d", 0, 0.5, 0.5], ["Sn", "4g", 0, 0.3333, 0], ["O", "4i", 0.3126, 0, 0.7701], ["O", "8j", 0.2505, 0.3179, 0.7843]], "relaxed_in": "r²SCAN", "starting_structure": "a calculated one from the Open Quantum Materials Database"}, "values": {"electron_mass_mₑ": 0.37, "electron_masses_by_direction_mₑ": {"at 2° from the normal to the ab plane": 0.43, "across that direction": 0.35}, "electron_density_of_states_mass_mₑ": 0.37, "effective_density_of_conduction_states_at_300_K_per_cm3": 5.6e+18, "conduction_bottom_at": "Γ", "distance_to_the_next_conduction_band_eV": 3.57, "hole_mass_mₑ": 6.4, "hole_masses_by_direction_mₑ": {"at 8° from c": 4.8, "along b": 6.8, "at 8° from the normal to the bc plane": 8.8}, "hole_density_of_states_mass_mₑ": 14, "effective_density_of_valence_states_at_300_K_per_cm3": 1.3e+21, "valence_top_at": "near k = (0.44, 0.54, 0.11)", "distance_to_the_next_valence_band_eV": 0.0}, "ground_state": {"method": "r²SCAN", "program": "dft", "energy_above_hull_meV_per_atom": 20, "magnetic_order": "none"}, "notes_on_the_results": {"notes": ["The remaining notes are on the crystal's structure and ground state.", "The crystal lies 20 meV per atom above another structure of this formula, one from Alexandria in space group C2/m too but with its atoms arranged differently."]}, "run_times": {"this_property": ["r²SCAN single point with band energies, 5 runs (12 atoms, 80 k-points): from 7 s (bands at 129 k-points) to 11 s (bands at 320 k-points) on 16 vCPUs (Intel Xeon), summing to 46 s.", "r²SCAN single point with band energies (12 atoms, 80 k-points, bands at 1 k-point): 12 s on 4 vCPUs (Intel Xeon).", "BoltzTraP2, band interpolation and Boltzmann transport (12 atoms, 7 bands, 650 irreducible k-points): 12 s on 4 vCPUs (Intel Xeon).", "Together these used 14 vCPU-minutes."]}}